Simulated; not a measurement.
{"formula": "NdCu3Fe4O12", "space_group": "Im-3", "property": "lattice thermal conductivity", "of": {"temperature_K": 600}, "method": {"name": "the phonons' Boltzmann equation with three-phonon, four-phonon and isotope scattering but none by spins, and wave-like tunnelling between branches, on forces from r²SCAN+U", "program": "Our DFT code, phono3py 4.13 and FourPhonon 1.3, with our own scripts for the force constants and the isotopes' scattering", "known_error": "In our test of r²SCAN near 300 K on 44 crystals that are bonded in three dimensions, it lay typically 13% above single crystals' measured values and 50% above polycrystals', and one in ten was off by a factor of 2. None of those was a metal or a magnet, or held hydrogen. Our tests used an earlier version of our scripts."}, "notes": ["The conductivity is a mean over directions, for the perfect lattice as it is at 0 K, whether or not that survives to this temperature.", "The force constants were fitted to the forces in 26 randomly displaced supercells, with Born charges found by perturbation theory in our DFT code with PBEsol+U, on the crystal as relaxed in that, with a U of 3.5 eV on Fe.", "The forces are those of the antiferromagnetic state that was calculated, at 0 K. Heat that the spins carry is left out, and so is their scattering of phonons. That scattering would lower the lattice's part, above all where the spins are disordered. In our test at 300 K, MnF₂, MnO and MnTe, and NiO and Fe₂O₃ with a U, came out at 0.7 to 1.4 times their measured conductivities, but Cr₂O₃ at 3.4 times.", "The strongest bonds set the cubic forces' share, which says little of a loosely held atom.", "The carriers' medians are weighted by the heat that each mode carries, and that of the free path needn't be the product of the other two. These medians follow whichever modes still carry the heat, so more scattering can raise them.", "Branches are counted from the lowest at each wavevector.", "The phonons' mesh has 343 wavevectors, and a listed mode's share of the heat is that of all its equivalent wavevectors together. The modes nearest Γ also stand for the longer waves that the mesh misses, so their shares, and those of the lowest frequencies, depend on the mesh.", "Tunnelling between branches is in the conductivity, and is left out of the shares of the heat and of the medians.", "The 4f levels of Nd, which scatter phonons and hold heat in a real crystal, are left out.", "The heat capacity and the diffusivity too are the vibrations' alone.", "Wavevectors q are in the reciprocal axes of the conventional cell.", "Our tests of these vibrations against measurement had no crystal with a partly filled 4f shell in the core.", "The remaining notes are on the crystal's structure and ground state.", "The measured crystal that matches it was made under high pressure, and may be only metastable at normal pressure.", "Nd is calculated as trivalent, with its 4f electrons held in the core, so their moment and levels are left out. Its PAW file is pslibrary's, regenerated with an added f projector that was set by agreement with VASP.", "In our tests on oxides, the gap in r²SCAN with a U missed measured ones by 0.5 eV on average, and was about as often too wide as too narrow.", "r²SCAN+U can choose the wrong magnetic order, or give one to a crystal that really has none."], "values": {"conductivity_W_per_m_K": 5.1, "isotopically_pure_conductivity_W_per_m_K": 5.1, "conductivity_in_100_nm_grains_W_per_m_K": 3.6, "frequency_below_which_heat_is_carried_in_100_nm_grains_cm-1": {"50%": 80, "90%": 268}, "percent_of_heat_by_the_lowest_three_branches_in_100_nm_grains": 65, "lattice_thermal_diffusivity_mm2_per_s": 1.3, "isochoric_heat_capacity_MJ_per_m3_K": 3.8, "heat_carriers": {"median_free_path_nm": 41, "median_speed_km_per_s": 3.8, "median_lifetime_ps": 11, "percent_of_heat_capacity_that_carries_half_the_heat": 0.31}, "frequency_below_which_heat_is_carried_cm-1": {"50%": 65, "90%": 208}, "percent_of_heat_by_frequency_cm-1": {"0 to 50": 23, "50 to 100": 50, "100 to 150": 8, "150 to 200": 8, "200 to 250": 4, "250 to 300": 2, "300 to 350": 0, "over 350": 5}, "percent_of_heat_by_branch": {"1": 16, "2": 39, "3": 22, "4": 1, "5": 1, "6": 2, "7 to 60": 19}, "modes_that_carry_the_most_heat": [{"branch": 3, "at": "q = (1/7, 1/7, 0)", "equivalent_wavevectors": 12, "frequency_cm-1": 67, "speed_km_per_s": 7.0, "lifetime_ps": 13, "percent_of_heat": 18.3}, {"branch": 2, "at": "q = (1/7, 1/7, 0)", "equivalent_wavevectors": 12, "frequency_cm-1": 37, "speed_km_per_s": 4.0, "lifetime_ps": 39, "percent_of_heat": 18.0}, {"branch": 2, "at": "q = (2/7, 0, 0)", "equivalent_wavevectors": 6, "frequency_cm-1": 52, "speed_km_per_s": 3.9, "lifetime_ps": 26, "percent_of_heat": 4.8}, {"branch": 2, "at": "q = (2/7, 1/7, 1/7)", "equivalent_wavevectors": 24, "frequency_cm-1": 62, "speed_km_per_s": 3.7, "lifetime_ps": 8.1, "percent_of_heat": 4.7}, {"branch": 1, "at": "q = (1/7, 1/7, 0)", "equivalent_wavevectors": 12, "frequency_cm-1": 36, "speed_km_per_s": 3.8, "lifetime_ps": 11, "percent_of_heat": 4.7}, {"branch": 1, "at": "q = (2/7, 0, 0)", "equivalent_wavevectors": 6, "frequency_cm-1": 51, "speed_km_per_s": 3.9, "lifetime_ps": 22, "percent_of_heat": 4.0}, {"branch": 2, "at": "q = (2/7, 2/7, 0)", "equivalent_wavevectors": 12, "frequency_cm-1": 72, "speed_km_per_s": 3.5, "lifetime_ps": 12, "percent_of_heat": 3.0}, {"branch": 1, "at": "q = (2/7, 1/7, 1/7)", "equivalent_wavevectors": 24, "frequency_cm-1": 61, "speed_km_per_s": 3.4, "lifetime_ps": 5.6, "percent_of_heat": 2.7}], "heat_capacity_weighted_anharmonic_linewidth_percent_of_frequency": 3.4, "cubic_forces_at_classical_thermal_displacements_percent_of_harmonic": 20, "four_phonon_percent_of_heat_carrying_phonons_scattering": 7, "tunnelling_percent_of_conductivity": 14}, "structure": {"cell": {"a": 7.401}, "sites": [["Nd", "2a", 0, 0, 0], ["Cu", "6b", 0, 0.5, 0.5], ["Fe", "8c", 0.25, 0.25, 0.25], ["O", "24g", 0, 0.1664, 0.3112]], "relaxed_in": "r²SCAN+U (U = 2.5 eV on Fe)", "starting_structure": "a measured one from the Crystallography Open Database"}, "ground_state": {"method": "r²SCAN+U", "program": "our DFT code", "energy_above_hull_meV_per_atom": 0, "magnetic_order_without_4f_moments": "antiferromagnetic"}, "notes_on_the_results": {"notes": ["The isotopes' scattering is by Tamura's formula, with each atom's density of modes from our own sum over 16,666 wavevectors, in place of phono3py's widths. The Boltzmann equation's time includes two further solutions that were made as checks.", "The conductivity may not be converged, since the mesh of phonons has only 343 wavevectors.", "The conductivity would be 6% higher without four-phonon scattering, and 1% higher in the relaxation-time approximation.", "Our own correction for the longest sound waves, which phono3py's mesh samples poorly, gives 18% of the conductivity.", "The grains' walls are taken to scatter every phonon. The conductivity in grains includes 0.69 W/(m K) of tunnelling, which was calculated again with the walls' scattering added to the modes' widths.", "Tunnelling isn't calculated again for the mean values without four-phonon scattering and with one isotope of each element, but is held at 0.69 W/(m K).", "By the fitted force constants, the lowest optical mode at Γ is 108 cm⁻¹, with 64% of its kinetic energy on Nd, 19% on Fe and 11% on Cu; and the lowest mode of the waves that double the cell, at N, is 87 cm⁻¹, moving the atoms mostly across the wavevector, with 74% of its kinetic energy on Nd and 15% on Fe. A mode can be low because its atoms are heavy, so these shares needn't show which atom is held most loosely.", "A separate calculation of its harmonic spectrum, by frozen waves, found no imaginary mode at its own wavevectors."]}, "run_times": {"this_property": ["Drawing of randomly displaced supercells: 3 s on 4 vCPUs (Intel Xeon).", "Our DFT code, r²SCAN+U single point, 30 runs (spin-polarised): from 41 s (120 atoms, 6 k-points) to 5.8 min (200 atoms, 12 k-points) on 16 vCPUs, summing to 61 min.", "Our DFT code, PBEsol+U single point (40 atoms, 3×3×3 k-mesh, spin-polarised): 24 s on 4 vCPUs (AMD EPYC).", "Our DFT code, PBEsol+U single point, 2 runs (40 atoms, spin-polarised): 19 s (5×5×5 k-mesh) and 25 s (128 k-points) on 16 vCPUs (AMD EPYC).", "Our DFT code, PBEsol+U relaxation (40 atoms, 54 k-points, spin-polarised, 4 steps): 89 s on 16 vCPUs (AMD EPYC).", "Our DFT code, PBEsol+U single point with band energies, 2 runs (40 atoms, 5×5×5 k-mesh, spin-polarised): 21 s (bands at 12 k-points) and 33 s (bands at 32 k-points) on 16 vCPUs (AMD EPYC).", "Our DFT code, PBEsol+U DFPT permittivity and Born charges with their ground state (40 atoms, 5×5×5 k-mesh, 8×8×8 k-mesh for the field's response in a reduced basis, spin-polarised): 6.8 min on 32 vCPUs (AMD EPYC).", "phono3py and FourPhonon, phonon Boltzmann transport with three-phonon scattering and randomly sampled four-phonon processes, after a fit of force constants to given forces (20 atoms, 343 three-phonon q-points): 2.8 min on 16 vCPUs (AMD EPYC).", "Together these used 22 vCPU-hours."]}}